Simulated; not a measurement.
{"formula": "ScInBr4", "space_group": "C2/m", "property": "one free layer's structure and bands, and the energy to peel it off the crystal", "method": {"name": "r²SCAN+rVV10, with HSE06 for the gap that is marked so", "program": "dft", "known_error": "In our tests its exfoliation energies lay within the wide scatter of measurements for three crystals and 35% under the one measurement for a fourth, the gaps of 11 monolayers were on average a fifth narrower than tunnelling spectra give on a substrate (which itself narrows them), and the ionisation energies of three dichalcogenides were within 0.15 eV of the usual values on a substrate, so that with the narrow gaps their affinities came out 0.4 to 0.6 eV too large, while wide-gap BN's ionisation energy was 1.5 eV too small. Those tests were all without HSE06."}, "notes": ["X lies along the layer's a, and Y along its b.", "The layer's values leave out spin–orbit coupling.", "The shortest contact between the crystal's layers is Br–Br.", "The layer was relaxed with about 14 Å of vacuum between its images, keeping its symmetry, and wasn't tested for distortions or unstable vibrations. Its cell is converged to about 0.3% by its stress, with any steps made between relaxations in fixed cells.", "The space group and the ground state are the bulk crystal's, as are the sizes of the errors in the later notes, though their warnings about the method hold for the layer too.", "The remaining notes are on the crystal's structure and ground state.", "The gap of a halide in r²SCAN+rVV10 is typically 25 to 35% too narrow, by our tests."], "caution": "Some of these results are doubtful; see the notes after them.", "values": {"exfoliation_energy_meV_per_Å2": 12.4, "exfoliation_energy_meV_per_atom": 66, "layer_band_gap_eV": 1.58, "layer_gap_is_direct": null, "layer_least_direct_gap_eV": 1.59, "layer_least_direct_gap_at": "Y", "layer_band_gap_hse06_eV": 2.31, "layer_ionisation_energy_eV": 5.98, "layer_electron_affinity_eV": 4.4, "layer_magnetic_order": "none", "layer_thickness_between_outermost_nuclei_Å": 3.16, "layer_strain_when_freed_percent": {"least": -0.5, "greatest": 0.1}, "layer_spacing_in_the_crystal_Å": 5.93, "shortest_contact_between_layers_Å": 3.67}, "structure": {"free_layer": {"layer_group_in_its_standard_setting": "p2/m11", "cell": {"a": 3.934, "b": 8.075, "gamma": 90.0}, "columns": ["element", "x", "y", "height_Å"], "atoms": [["Sc", 0.0, 0.0, 0.0], ["In", 0.5, 0.5, 0.0], ["Br", 0.0, 0.2542, -1.578], ["Br", 0.5, 0.8632, -1.495], ["Br", 0.5, 0.1368, 1.495], ["Br", 0.0, 0.7458, 1.578]], "relaxed_in": "r²SCAN+rVV10"}, "bulk_crystal": {"cell": {"a": 12.365, "b": 3.932, "c": 8.118, "beta": 106.42}, "sites": [["Sc", "2a", 0, 0, 0], ["In", "2d", 0, 0.5, 0.5], ["Br", "4i", 0.1371, 0, 0.3092], ["Br", "4i", 0.3789, 0, 0.0891]], "relaxed_in": "r²SCAN+rVV10", "starting_structure": "a calculated one from the Alexandria database"}}, "ground_state": {"method": "r²SCAN+rVV10", "program": "dft", "energy_above_hull_meV_per_atom": 50, "magnetic_order": "none"}, "notes_on_the_results": {"notes": ["The layer's gap comes out indirect, with its valence top at Y and its conduction bottom at Γ, but by under 0.1 eV, too little for the method to settle.", "In HSE06, by the DFT code, at the same positions and without spin–orbit coupling, the layer's gap is 2.31 eV, direct or nearly so. The crystal's gap in HSE06 is 2.32 eV."]}, "run_times": {"this_property": ["r²SCAN+rVV10 single point, 13 runs (6 atoms): from 7 s (90 k-points) to 13 s (18 k-points, cell with vacuum) on 4 vCPUs (Intel Xeon), summing to 2.1 min.", "r²SCAN+rVV10 relaxation in a fixed cell, 4 runs (6 atoms, 18 k-points, cell with vacuum): from 16 s (5 steps) to 21 s (4 steps) on 4 vCPUs (Intel Xeon), summing to 73 s.", "r²SCAN+rVV10 single point with band energies, 2 runs (6 atoms, 18 k-points, cell with vacuum): 10 s (bands at 58 k-points) and 16 s (bands at 54 k-points) on 16 vCPUs (Intel Xeon).", "r²SCAN+rVV10 single point with band energies (6 atoms, 18 k-points, bands at 17 k-points, cell with vacuum): 23 s on 4 vCPUs (Intel Xeon).", "HSE06 single point with band energies, 2 runs (6 atoms): 6 s (60 k-points, bands at 5 k-points) and 18 s (18 k-points, bands at 7 k-points, cell with vacuum) on 16 vCPUs.", "Together these used 28 vCPU-minutes."]}}